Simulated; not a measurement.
{"formula": "LaNiCuAl2", "space_group": "P4/nmm", "property": "optical response and colour of a metal", "method": {"name": "r²SCAN", "program": "dft", "known_error": "In our tests on 21 metals, its reflectance near 633 nm missed the measured one by 4 percentage points in the median, but by 19 to 28 in copper, TiN and AuAl₂, and in an earlier test by 38 in VN."}, "notes": ["The spectrum is that of independent particles, without local fields or spin–orbit coupling. The free electrons' damping isn't calculated, but taken as 0.1 eV. The transitions between bands are smeared by 0.1 eV, and their lifetimes, which would smooth peaks and dips, are left out.", "A reflectance is a flat surface's at normal incidence, and the colour is that of its mirror reflection in daylight. They and ε are means over polarisations. The film is free-standing and has that mean ε, and the sunlight is AM1.5G. The sphere is far smaller than the wavelength, and a value for a range is a mean over photon energy. The dip is the lowest clear local minimum from 390 to 750 nm, and its place is only rough.", "r²SCAN puts the filled d bands of Cu too high, so any transitions from them begin too low, in a true metal by some tenths of an eV. r²SCAN misplaces the f levels of La, so the transitions from or to them are unreliable.", "The lowest plasmon is taken as the first energy at which ε₁ rises through zero with an ε₂ under 2, or under 5 if that zero is sharp. The strongest peak of energy loss can lie far higher. Over 8 eV ε₁ often grazes zero, so the plasmon can be many eV wide, and another zero could have counted. Its energy hasn't been tested against measurement."], "structure": {"origin_choice": 2, "cell": {"a": 4.277, "c": 9.939}, "sites": [["La", "2c", 0.25, 0.25, 0.2497], ["Ni", "2c", 0.25, 0.25, 0.6266], ["Cu", "2a", 0.75, 0.25, 0], ["Al", "2b", 0.75, 0.25, 0.5], ["Al", "2c", 0.25, 0.25, 0.8716]], "relaxed_in": "r²SCAN", "starting_structure": "a calculated one from the Open Quantum Materials Database"}, "values": {"unscreened_plasma_energy_of_free_electrons_eV": 4.34, "least_unscreened_plasma_energy_over_polarisations_eV": 3.1, "polarisation_of_plasmon_and_onset": "across c", "lowest_plasmon_eV": 13.4, "interband_onset_eV": null, "reflectance_percent": {"450 nm": 52, "550 nm": 52, "633 nm": 57, "650 nm": 59}, "permittivity_at_633_nm": {"ε1": -5.6, "ε2": 13}, "dip_in_reflectance": {"wavelength_nm": 480, "reflectance_percent": 48}, "interband_ε2": {"0.5 eV": 82, "0.75 eV": 48, "1 eV": 34, "1.25 eV": 25, "1.5 eV": 17, "2 eV": 12, "3 eV": 10, "5 eV": 8.6}, "plasmonic_quality_−ε1/ε2_at_633_nm": 0.44, "colour_CIELAB": {"L*": 78, "a*": 4, "b*": 2, "C*": 4}, "sunlight_absorbed_by_an_opaque_piece_percent": 36, "daylight_through_a_10_nm_film_percent": 34, "width_of_hyperbolic_range_eV": 0.0, "absorption_of_a_small_sphere_in_water_um2_per_um3": {"400 to 700 nm": 22, "700 to 1350 nm": 5.5}, "mean_interband_ε2_from_800_to_2500_nm": 37}, "ground_state": {"method": "r²SCAN", "program": "dft", "energy_above_hull_meV_per_atom": 77, "magnetic_order": "none"}, "notes_on_the_results": {"notes": ["The free electrons' plasma energy is 4.34 eV (4.8 across c and 3.1 along c). The plasmon is given for light polarised across c, where the crystal conducts best. That polarisation's ε₁ first rises through zero at 3.75 eV, but with an ε₂ of 5.9 that is too damped to count as a plasmon. The lowest zero that is sharp, or has little loss, is the plasmon at 13.40 eV.", "Up to 8 eV, the mean ε₂ of the transitions between bands has a local peak of 8.9 at 4.7 eV. For light polarised across c, the ε₂ of the transitions between bands is already over 1 at 0.3 eV, the lowest energy that is looked at, so no onset is given. A clear window, in which it stays under 1 just above the plasmon, is looked for only where the plasmon lies under 5 eV.", "At 633 nm, depending on the polarisation, it reflects 56% across c and 59% along c, a contrast of 4 points by the unrounded values.", "Between 0.5 and 5 eV, a small sphere of it in water absorbs with its most prominent peak at 3.40 eV, where its cross-section for each volume is 56 μm² per μm³ and ε is −2.2 + 5.8i. The sphere's plasmon needs ε₁ near −3.5 and a small ε₂.", "From 3.76 eV to 3.98 eV, ε₁ is negative for one polarisation and positive for another, and that is the widest of several such stretches. But to count as hyperbolic it has to be larger in size than ε₂ in both, and no such range is 0.05 eV wide. Within that stretch it comes nearest at 3.84 eV, where ε is 0.50 + 6.0i across c and −0.53 + 7.2i along c."]}, "run_times": {"this_property": ["r²SCAN single point with independent-particle optics (10 atoms, 294 k-points, 147-point k-mesh for the optics, 146 bands, k·p interpolation between the k-points): 80 s on 4 vCPUs (AMD EPYC)."]}}